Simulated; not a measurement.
{"formula": "Ba3(PO4)2", "space_group": "P2_1/c", "property": "orbital make-up of the electronic states", "method": {"name": "r²SCAN, with Löwdin's projections of the states", "program": "our DFT code", "known_error": "In our tests on 61 crystals, our DFT code and VASP agreed within 0.05 eV on a centre and 1 point on a share nine times in ten, but another choice of orbitals often changes a share by 10 to 60% of itself, and typically moves a centre by 0.1 eV, or by 0.3 for an early metal's d and 0.7 for a metal's p."}, "notes": ["Our DFT code projects the states on free atoms' orbitals, made orthogonal by Löwdin's method, and our own script averages over energy, so counts and shares are approximate.", "A shell's centre is the mean energy of the middle 80% of its filled states, over all its element's atoms, and its marks are the means around their 10% and 90% points. Its count includes its share of the bonds, so a formally empty shell has one too.", "What a shell has below the lowest energy that is counted, as in the 2s bands of N, O and F, is left out, so its count can be short.", "Energies are from the valence-band top, and states are counted down to −12 eV, or −17 for Ba 5p. A shell may have gaps between its marks, so its centre is a mean and needn't be a level. Weight in a distant band can pull a mark far out, and the centre too.", "The shares of the highest filled and the lowest empty state are means over any states that are degenerate with them. Those within 0.3 eV can differ, since a flatter band nearby can outweigh that state.", "The empty d shell of Ba is projected on for the shares, and not for the counts.", "The d shell of Ba is wide enough to take in part of the neighbours' states, so its weight in the filled states can be too high.", "These states are calculated without spin–orbit coupling, which would split Ba 5p.", "The remaining notes are on the crystal's structure and ground state.", "The gap in r²SCAN is typically 20 to 30% too narrow, by our tests."], "caution": "Some of these results are doubtful; see the notes after them.", "structure": {"cell": {"a": 5.75, "b": 10.293, "c": 10.389, "beta": 121.67}, "sites": [["Ba", "2a", 0, 0, 0], ["Ba", "4e", 0.1153, 0.1367, 0.6718], ["P", "4e", 0.3041, 0.6819, 0.2594], ["O", "4e", 0.1597, 0.6213, 0.3358], ["O", "4e", 0.217, 0.6038, 0.1137], ["O", "4e", 0.2198, 0.6739, 0.7214], ["O", "4e", 0.3837, 0.1751, 0.1332]], "relaxed_in": "r²SCAN", "starting_structure": "a guess, made by putting other elements into another crystal's structure, and relaxing or resizing it with learned potentials"}, "values": {"filled_shells": {"Ba 5p": {"electrons_per_atom": 5.9, "centre_eV": -10.51, "lower_mark_eV": -10.8, "upper_mark_eV": -8.9}, "P 3p": {"electrons_per_atom": 1.1, "centre_eV": -4.36, "lower_mark_eV": -4.9, "upper_mark_eV": -3.0}, "O 2p": {"electrons_per_atom": 5.2, "centre_eV": -2.13, "lower_mark_eV": -5.2, "upper_mark_eV": -0.2}}, "shares_within_0.3_eV_of_the_valence_band_top_percent": {"O 2p": 96, "Ba 5d": 2, "the rest": 2}, "shares_within_0.3_eV_of_the_conduction_band_bottom_percent": {"Ba 5d": 13, "O 2p": 2, "the rest": 85}, "shares_of_the_highest_filled_state_percent": {"O 2p": 97, "the rest": 3}, "shares_of_the_lowest_empty_state_percent": {"Ba 5d": 10, "O 2p": 1, "the rest": 89}}, "ground_state": {"method": "r²SCAN", "program": "our DFT code", "energy_above_hull_meV_per_atom": 120, "magnetic_order": "none"}, "notes_on_the_results": {"notes": ["The highest energy at which Ba 5p holds most of the states is −10.03 eV, and the next band begins 3.15 eV above that.", "The rest of the states lies in shells that aren't named, such as most elements' outer s, or in no orbital, as between the atoms. At the conduction-band bottom it is so large that the named shells are a poor description. Most metals' empty p shells aren't projected on, so their neighbours' counts and shares take in part of that weight.", "The remaining notes are on the crystal's structure and ground state.", "The crystal lies 120 meV per atom above another structure of this formula, a measured one (COD 1544726) in space group R-3m."]}, "run_times": {"this_property": ["Our DFT code, r²SCAN single point with density of states, 2 runs (26 atoms, 45 k-points, 420-point k-mesh for the density of states): 61 to 79 s each on 16 vCPUs (AMD EPYC).", "Of these, the runs added for the analysis of the shells (methods run: r²SCAN) used 21 vCPU-minutes.", "Of these, the runs added for the analysis of the band edges (methods run: r²SCAN) used 16 vCPU-minutes.", "A calculation may also rest on runs that weren't added for it."]}}